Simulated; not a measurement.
{"formula": "YNi4B", "space_group": "P6/mmm", "property": "surface energy and work function", "of": {"face": "(1 0 -1 1)", "terminations": ["Y, with Ni at 0.61 Å beneath it as cut", "Ni, with Ni at 0.15 Å and 2 Ni at 0.45 Å beneath it as cut"]}, "method": {"name": "r²SCAN on a slab", "program": "dft", "known_error": "In our r²SCAN tests, work functions were 0.2 eV too low on average and up to 0.7 (37 faces of 16 crystals), and five elements' mean surface energies within 21% of measurement; compounds' are untested."}, "notes": ["The slab has no spin, so any moment that Ni would take up at the face is left out.", "The surface stress is rough: in our test on one face of a metal, it went from 0.8 to 1.9 N/m with the mesh and the thickness.", "The cut breaks 29.9 Y–Ni (2.86 to 3.19 Å), 24.9 Ni–Ni (2.46 to 2.86 Å), 7.5 Y–B (2.86 Å), 5.0 Ni–B (2.02 Å) and 2.5 Y–Y (3.44 Å) bonds per nm², for the two new faces together.", "The slab's two sides differ, so its energy and stress are their means, and any pair of numbers is in the order of the terminations.", "The slab is bare and stoichiometric. A learned potential (PET-OMat) chose its cut and starting positions, from which r²SCAN relaxed it, with its middle held. A reconstruction may have been missed, and no other thickness was tried."], "values": {"mean_surface_energy_J_per_m2": 2.18, "work_function_eV": [3.2, 4.57], "mean_tensile_surface_stress_averaged_over_directions_N_per_m": 1.7, "outer_atoms_move_out_from_slab_middle_A": [{"Y": -0.04}, {"Ni": -0.22}]}, "structure": {"cell": {"a": 4.946, "c": 6.882}, "sites": [["Y", "1a", 0, 0, 0], ["Y", "1b", 0, 0, 0.5], ["Ni", "2c", "1/3", "2/3", 0], ["Ni", "6i", 0.5, 0, 0.2918], ["B", "2d", "1/3", "2/3", 0.5]], "relaxed_in": "r²SCAN", "starting_structure": "a calculated one from the Materials Project", "slab": {"atoms": 36, "thickness_A": 10.9, "surface_cell": {"a": 4.95, "b": 8.47, "gamma": 73.0}}}, "ground_state": {"method": "r²SCAN", "program": "dft", "energy_above_hull_meV_per_atom": 0, "magnetic_order": "none"}, "notes_on_the_results": {"notes": ["Another cut of this face gives 2.16 J/m²."]}, "run_times": {"this_property": ["The learned potential PET-OMat, first guess at the structure, which DFT may not use (12 atoms): 12 s on 4 vCPUs (AMD EPYC).", "The learned potential PET-OMat, screening and relaxations of candidate slabs, 3 runs (at most 112 atoms): from 63 s (1 face) to 2.9 min (12 faces) on 16 vCPUs (AMD EPYC), summing to 5.1 min.", "r²SCAN relaxation in a fixed cell, 4 runs (cell with vacuum): from 17 s (24 atoms, 64 k-points, 4 steps) to 2.4 min (72 atoms, 20 k-points, 5 steps) on 16 vCPUs (AMD EPYC), summing to 5.2 min.", "r²SCAN single point, 3 runs: from 23 s (12 atoms, 1,210 k-points) to 2.2 min (12 atoms, 1,408 k-points) on 4 vCPUs (AMD EPYC), summing to 3.5 min.", "r²SCAN single point, 5 runs: from 62 s (12 atoms, 2,178 k-points) to 2.5 min (72 atoms, 42 k-points, cell with vacuum) on 16 vCPUs (AMD EPYC), summing to 7.9 min.", "Together these used 5.1 vCPU-hours.", "These runs were for 4 cuts of its faces together."]}}